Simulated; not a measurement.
{"formula": "KAuS", "space_group": "Cmcm", "property": "Seebeck coefficient against doping and temperature", "of": {"carriers": "electrons"}, "method": {"name": "Boltzmann equation at a constant relaxation time, on HSE06's bands with spin–orbit coupling, as our own script fitted them to its levels and r²SCAN's", "program": "The DFT code and BoltzTraP2 26.3.1", "known_error": "In our only tests with gaps over 1 eV in r²SCAN, on three oxides and TiCoSb, whose gaps reach 2.2 eV, it fell short of all 14 measured coefficients, typically by a third."}, "notes": ["BoltzTraP2 interpolated the bands from 231 k-points that symmetry leaves distinct, and misses further points near the edges by about 1 meV.", "Each mass is that of one parabolic band with as many electrons and the same conductivity or Seebeck coefficient.", "The values without an axis are for grains of all orientations side by side.", "While one sign of carrier conducts, the coefficient depends on how the relaxation time changes with energy, and not on its length. The second set of values has scattering in proportion to the density of states, which in doped crystals missed measurements by more, nearly always falling short, and sometimes had the wrong sign.", "Doping only moves the Fermi level in the static crystal's bands, which is crude at 10²¹ per cm³. Phonon drag and polarons are left out, and whether the crystal can be so doped or so heated isn't calculated.", "The remaining notes are on the crystal's structure and ground state.", "The gap in r²SCAN+rVV10 is typically 20 to 30% too narrow, by our tests.", "With spin–orbit coupling a gap in r²SCAN+rVV10 is usually too narrow, so it needn't be nearer the real one than the gap without."], "caution": "The crystal's structure or ground state is in some doubt; see the notes after the results.", "structure": {"cell": {"a": 6.237, "b": 7.841, "c": 6.446}, "sites": [["K", "4c", 0, 0.3723, 0.25], ["Au", "4a", 0, 0, 0], ["S", "4c", 0, 0.7872, 0.25]], "relaxed_in": "r²SCAN+rVV10", "starting_structure": "a measured one from the Crystallography Open Database"}, "values": {"net_doping_per_cm3": [1e+18, 1e+19, 1e+20, 1e+21], "seebeck_coefficient_microvolt_per_K": {"300 K": [-439, -244, -82, -30], "600 K": [-522, -326, -143, -59], "900 K": [-578, -380, -193, -90]}, "seebeck_coefficient_with_scattering_by_density_of_states_microvolt_per_K": {"300 K": [-401, -209, -55, 5], "600 K": [-479, -283, -102, 8], "900 K": [-524, -326, -137, 0]}, "seebeck_coefficient_by_axis_microvolt_per_K": {"a": {"300 K": [-430, -235, -72, -36], "600 K": [-508, -311, -129, -66], "900 K": [-561, -364, -179, -99]}, "b": {"300 K": [-466, -269, -96, -35], "600 K": [-548, -350, -163, -68], "900 K": [-604, -406, -216, -103]}, "c": {"300 K": [-436, -242, -81, -27], "600 K": [-520, -324, -142, -54], "900 K": [-574, -377, -190, -82]}}, "conductivity_over_relaxation_time_1e18_per_ohm_m_s": {"300 K": [0.057, 0.57, 5.5, 39], "600 K": [0.055, 0.55, 5.3, 39], "900 K": [0.052, 0.52, 5.0, 37]}, "conductivity_over_relaxation_time_by_axis_1e18_per_ohm_m_s": {"a": {"300 K": [0.034, 0.33, 2.9, 16], "600 K": [0.03, 0.3, 2.7, 16], "900 K": [0.026, 0.26, 2.4, 16]}, "b": {"300 K": [0.022, 0.23, 2.8, 29], "600 K": [0.026, 0.27, 2.9, 29], "900 K": [0.028, 0.28, 2.9, 28]}, "c": {"300 K": [0.11, 1.1, 11, 72], "600 K": [0.11, 1.1, 10, 71], "900 K": [0.1, 1.0, 9.6, 68]}}, "fermi_level_above_the_conduction_band_bottom_eV": {"300 K": [-0.07, 0.0, 0.11, 0.47], "600 K": [-0.19, -0.07, 0.09, 0.45], "900 K": [-0.33, -0.15, 0.06, 0.43]}, "conductivity_mass_in_electron_masses": {"300 K": [0.5, 0.5, 0.51, 0.72], "600 K": [0.51, 0.52, 0.53, 0.73], "900 K": [0.54, 0.55, 0.56, 0.75]}, "seebeck_mass_in_electron_masses": {"300 K": [0.65, 0.65, 0.61, 1.0], "600 K": [0.63, 0.62, 0.62, 1.0], "900 K": [0.64, 0.64, 0.65, 1.1]}, "highest_power_factor_over_relaxation_time_1e10_W_per_m_K2_s": {"300 K": 4.2, "600 K": 14, "900 K": 30}, "doping_at_that_power_factor_per_cm3": {"300 K": 4e+19, "600 K": 1e+21, "900 K": 1e+21}, "seebeck_coefficient_at_that_power_factor_microvolt_per_K": {"300 K": -140, "600 K": -59, "900 K": -90}, "with_a_coefficient_of_at_least_100_microvolt_per_K": {"highest_power_factor_over_relaxation_time_1e10_W_per_m_K2_s": {"600 K": 11, "900 K": 24}, "doping_at_that_power_factor_per_cm3": {"600 K": 1e+20, "900 K": 6e+20}, "seebeck_coefficient_at_that_power_factor_microvolt_per_K": {"600 K": -143, "900 K": -101}}, "gap_of_these_bands_eV": 2.83}, "ground_state": {"method": "r²SCAN+rVV10", "program": "dft", "energy_above_hull_meV_per_atom": 0, "magnetic_order": "none"}, "notes_on_the_results": {"notes": ["The bands are r²SCAN's, corrected by a fit to HSE06's own levels at 48 k-points. Near the edges the fit misses a point that is left out of it by about 1 meV, on average.", "The bands have a gap of 2.83 eV, against a gap of 2.26 eV in r²SCAN with spin–orbit coupling.", "Within 0.3 eV of their bottom, the conduction bands have minima at Γ (one valley).", "The highest power factor is sought among the dopings of 10¹⁷ to 10²¹ per cm³ that give the coefficient the carriers' own sign, and leave the Fermi level within 0.5 eV of the gap. At 600 and 900 K it is still rising at one of those limits. At 600 and 900 K its coefficient is under 100 μV/K in size, so the carriers' own conduction of heat would leave a poor thermoelectric.", "The remaining notes are on the crystal's structure and ground state.", "Only estimates put some other structures of this formula higher, so one may still be lower. They rest partly on a stored DFT result in the DFT code's r²SCAN, shifted by a fit to the scale of the DFT code's r²SCAN+rVV10, and partly on a structure that a learned potential relaxed, and DFT didn't."]}, "run_times": {"this_property": ["r²SCAN single point, 2 runs (6 atoms): 5 s (60 k-points) and 7 s (240 k-points) on 4 vCPUs (AMD EPYC).", "r²SCAN single point with band energies, 3 runs (6 atoms, 60 k-points): from 5 s (bands at 10 k-points) to 11 s (bands at 79 k-points) on 4 vCPUs (AMD EPYC), summing to 22 s.", "r²SCAN+SOC single point with band energies, 3 runs (6 atoms, 60 k-points): from 10 s (bands at 48 k-points) to 16 s (bands at 130 k-points) on 16 vCPUs (AMD EPYC), summing to 39 s.", "r²SCAN+SOC single point with band energies, 3 runs (6 atoms, 60 k-points): from 12 s (bands at 4 k-points) to 15 s (bands at 12 k-points) on 4 vCPUs (AMD EPYC), summing to 41 s.", "Gaussian-process model of a hybrid's correction to the bands, 3 runs: 1 s each on 4 vCPUs (AMD EPYC), summing to 3 s.", "HSE06+SOC single point with band energies, 2 runs (6 atoms, 45 k-points, light settings): 56 s (bands at 16 k-points) and 63 s (bands at 20 k-points) on 16 vCPUs (AMD EPYC).", "BoltzTraP2, band interpolation and Boltzmann transport (6 atoms, 5 bands, 231 irreducible k-points): 5 s on 4 vCPUs (AMD EPYC).", "BoltzTraP2, band interpolation and search for valleys (6 atoms, 5 bands, 231 irreducible k-points): 3 s on 4 vCPUs (AMD EPYC).", "Together these used 48 vCPU-minutes."]}}